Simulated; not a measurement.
{"fragment": "SiCl4", "formula": "SiCl4", "covered_by": "O*, 3 in the cell, or 2.4 a nm²", "face": "tetragonal WSi₂(112)", "about": "Part of a network of reactions for the thermal atomic layer deposition of WSi2 on itself. The slab was cut from the crystal at rev-vdW-DF2's lattice (a = 3.226, c = 7.858 Å), and is 8.4 Å thick, with its lowest 57% of atoms held and Si outermost. In rev-vdW-DF2 it had the lowest surface energy of 19 endings of 9 low-index faces that aren't polar, each in its smallest cell, at chemical potentials midway between those of the film's equilibria with its two neighbouring solids. In rev-vdW-DF2's tests of this slab with Cl, CO and an adatom, a finer k-mesh than the energies' moved an energy of adsorption by up to 0.005 eV (0.3%), a wider cell (where the site was the same) by 0.04 eV (2.4%), and more held layers by 0.09 eV (5.5%), where the percentages are of those energies' mean size. Its outer atoms shift off their symmetric places, in patterns that lie within 0.02 eV a cell of one another. The film is taken to be this form of the crystal, though it may grow in another, or be amorphous.", "method": "Plane-wave PAW DFT in our DFT code. rev-vdW-DF2 made the structures and vibrations, from starts that learned potentials proposed, and r²SCAN+rVV10, optB88-vdW and RPBE are single points on those structures. optB88-vdW is close kin to rev-vdW-DF2, so their agreement shows little. RPBE has no dispersion, so it binds large fragments too weakly, to the slab and to each other. A star marks what is adsorbed. Energies are electronic, with no zero-point energy unless they say so. PET-MAD ran with D3 dispersion. The slab is W24Si60, with its lowest 48 atoms held, in a cell of 1.24 nm² by 27.5 Å, with a dipole correction. Its k-mesh is 2×2 shifted for structures and 3×3 for energies, which are extrapolated from a Gaussian smearing of 0.2 eV. Each energy had a search for lower electronic states. rev-vdW-DF2's also tested for a magnet, and the other methods have spin only where it found one. In a bond or a structure the slab's atoms are marked (s) and the layer's (l), and z is from the slab's highest atom under the layer alone. Atoms count as bonded within 1.22 times the sum of their covalent radii plus 0.1 Å, and hollows of different stacking aren't told apart. Wavenumbers are with the slab held still, so by the reduced mass the stretch of a bond to one of its atoms is too low, by up to about half where that atom is much the lighter. The layer is held still too, so the stretch of a heavy atom's bond to one of its light atoms can be several times too low. The layer's copies are spectators, and whatever the equation names is added to them. Every structure has that same count, which stay whole on the slab but are arranged anew, and its energy is taken against the layer alone, as its own search arranged it, which needn't be the lowest way. What is added can squeeze the spectators into the rest of a small cell, which can cost more than on a wide face at this coverage. Only a metal atom that is added, bare or in a complex, may bond to spectators, and not if one of its ligands is their like. Any other bond to one counts as another species, and so as another step. Whether such a layer would form, or last at a process's temperature, isn't tested here.", "the_layer_alone_in_rev-vdW-DF2": {"copies_by_their_bonds": {"O to 2 Si": 2, "O to 2 Si and 1 W": 1}}, "known_errors": ["Against 9 binding energies of H, O and small molecules on Ru, Rh and Ir, derived from measurements, the mean absolute error was 0.33 eV (29% of the mean size) in rev-vdW-DF2, 0.49 (43%) in r²SCAN+rVV10, 0.33 (29%) in optB88-vdW and 0.29 (25%) in RPBE. In rev-vdW-DF2, all of them were too strong. RPBE's error is mostly that of NH₃ and two alkanes, which it binds too weakly or not at all. In rev-vdW-DF2, 7 differences between them of over 0.2 eV (0.61 on average) were 25% off, and 100% had the right sign. So rev-vdW-DF2 missed our pass mark (0.2 eV and 25%, with differences under 50% off and 85% right in sign). Trends between faces are barely tested. No measured case had a halogen, a precursor or a large ligand, or was on Mo or a compound.", "That check is of clean faces. Among spectators only two values were checked, water's binding among O on Ru and CO's barrier to burning among O on Rh (with 0.44 of a layer, against the measured 0.5), and the mean absolute error was 0.18 eV (20% of the mean size) in rev-vdW-DF2, 0.33 (37%) in r²SCAN+rVV10, 0.18 (21%) in optB88-vdW and 0.27 (30%) in RPBE. These are too few for a pass.", "A lower arrangement may exist. A fragment that is no step's reactant has seldom had such a start.", "Of 161 random states and tops on covered faces, a search twice as long from another seed found one lower by over 0.1 eV for 29 (18%), by 1.12 eV at most, and only a higher one for 25. It found one for 1 of the 2 that had none.", "In 14 random cases with no spin in the narrower cells, VASP's r²SCAN+rVV10 gave the saddles' heights over their two ends within 0.008 eV of this program's on average (1.0% of their mean size), and 0.04 eV at worst."], "search": "The learned potential PET-MAD relaxed 56 starts, and then 48 changes to the lowest. The starts brought the free molecule down onto the layer or into a hole in it, or took its poses from the clean face, so a lower form may lie behind a barrier. Another learned potential relaxed the lowest again. DFT relaxed 5 of the proposed structures.", "reaction": "SiCl4(g) → SiCl4*", "its_energy_eV": {"covered": {"rev-vdW-DF2": -0.44, "r²SCAN+rVV10": -0.47, "optB88-vdW": -0.56, "RPBE": 0.25, "range": "0.81 eV, 188% of their mean size (0.12 eV without RPBE)", "signs": "differ, but only by RPBE's"}, "clean": {"rev-vdW-DF2": -0.41, "r²SCAN+rVV10": -0.43, "optB88-vdW": -0.52, "RPBE": 0.23}}, "rise_from_the_clean_face_eV": {"rev-vdW-DF2": -0.03, "r²SCAN+rVV10": -0.04, "optB88-vdW": -0.04, "RPBE": 0.02, "range": "0.06 eV, of values near zero (0.01 eV without RPBE)", "signs": "too near zero to tell"}, "in_rev-vdW-DF2": {"bonded": "it lies clear of the slab", "bonded_on_the_clean_face": "no bond to the slab", "bonds_to_the_slab_Å": "none, and the nearest contact is 3.65 Å", "own_bonds_Å": {"Cl1–Si2": 2.04, "Si2–Cl3": 2.04, "Si2–Cl4": 2.03, "Si2–Cl5": 2.03}, "bader_charge_e": -0.02, "bader_charges_e": {"Cl1": -0.73, "Si2": 2.86, "Cl3": -0.72, "Cl4": -0.71, "Cl5": -0.71}, "work_function_eV": {"the_layer_alone": 4.73, "with_it": 4.62}, "wavenumbers_cm-1": "10 14 20 37 39 47 139 142 206 206 207 393 571 583 593", "to_the_nearest_spectators_Å": ["Cl3–O(l) 3.36", "Cl5–O(l) 3.62", "Cl3–O(l) 5.60"], "structure_Å": "Cl1 0.00 0.00 2.84; Si2 1.61 -0.93 3.68; Cl3 1.94 -2.72 2.73; Cl4 1.23 -1.29 5.64; Cl5 3.25 0.26 3.51; O(l) 2.71 -0.59 0.24; O(l) 5.11 -1.51 0.95; O(l) 7.07 -3.61 0.67"}, "run_times": ["a search for a fragment's layers with the learned potential PET-MAD (113 atoms): 4,256 s on 16 vCPUs (AMD EPYC).", "anneals by molecular dynamics, and relaxations with a learned potential, and not DFT (87 atoms): 107 s on one shared H100.", "relaxations with a learned potential, and not DFT, 2 runs (87 to 92 atoms): 1 to 2 s each on one shared H100.", "rev-vdW-DF2 relaxation of a slab in our DFT code, 10 runs (87 to 92 atoms): 78 to 541 s each on 16 vCPUs (AMD EPYC, Intel Xeon).", "rev-vdW-DF2 single point on a slab in our DFT code, with a search for lower electronic states, 6 runs (87 to 92 atoms): 39 to 337 s each on 16 vCPUs (AMD EPYC, Intel Xeon).", "a search for a fragment's poses with the learned potential PET-MAD (89 atoms): 364 s on 16 vCPUs (AMD EPYC).", "a search for a fragment's poses among spectators with the learned potential PET-MAD (92 atoms): 331 s on 16 vCPUs (AMD EPYC).", "r²SCAN+rVV10 single point on a slab in our DFT code, with a search for lower electronic states, 3 runs (87 to 92 atoms): 123 to 176 s each on 16 vCPUs (AMD EPYC, Intel Xeon).", "optB88-vdW single point on a slab in our DFT code, with a search for lower electronic states, 3 runs (87 to 92 atoms): 66 to 111 s each on 16 vCPUs (Intel Xeon).", "RPBE single point on a slab in our DFT code, with a search for lower electronic states, 3 runs (87 to 92 atoms): 35 to 94 s each on 16 vCPUs (AMD EPYC, Intel Xeon).", "rev-vdW-DF2 force constants of an adsorbate by finite differences in our DFT code (92 atoms): 332 s on 16 vCPUs (AMD EPYC)."]}